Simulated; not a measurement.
{"formula": "Sr2RuH6", "space_group": "Fm-3m", "property": "infrared spectrum", "method": {"name": "r²SCAN, from the harmonic vibrations at Γ and the Born charges", "program": "dft", "known_error": "In our tests of r²SCAN on 200 measured infrared and Raman lines of 41 crystals, half of the frequencies were within 1.6% and nine in ten within 7%, soft ones worst, but no intensity was compared with a measurement."}, "notes": ["By symmetry, the optical modes are A1g + Eg + 2T2g, seen in Raman spectra alone; 3T1u, seen in infrared spectra alone; and T1g + T2u, seen in neither.", "Only a few kinds of bond are examined in naming a mode's motion, so it may also stretch others.", "The lines are at their harmonic, transverse frequencies. Stability away from Γ wasn't calculated. Intensities are areas, averaged over directions and for a mole of the formula as it's written. A relative one has the largest as 100, and is null where symmetry forbids the line. Only the main shares of the kinetic energy are given.", "The remaining notes are on the crystal's structure and ground state.", "The gap in r²SCAN is typically 20 to 30% too narrow, by our tests."], "structure": {"cell": {"a": 7.591}, "sites": [["Sr", "8c", 0.25, 0.25, 0.25], ["Ru", "4a", 0, 0, 0], ["H", "24e", 0.2261, 0, 0]], "relaxed_in": "r²SCAN", "starting_structure": "a measured one from the Crystallography Open Database"}, "values": {"infrared_active_lines": 3, "strongest_line_cm-1": 1498, "its_intensity_km_per_mol": 4900, "total_intensity_km_per_mol": 5778, "highest_polar_longitudinal_frequency_cm-1": 1561, "lines": [{"frequency_cm-1": 136, "symmetry": "T2g", "relative_intensity": null, "raman_active": true, "kinetic_energy": "Sr 100%"}, {"frequency_cm-1": 152, "symmetry": "T1u", "relative_intensity": 17, "raman_active": false, "kinetic_energy": "Ru 60%, Sr 38%", "motion": "shifts RuH₆ groups"}, {"frequency_cm-1": 502, "symmetry": "T1g", "relative_intensity": null, "raman_active": false, "kinetic_energy": "H 100%", "motion": "turns RuH₆ groups"}, {"frequency_cm-1": 823, "symmetry": "T2g", "relative_intensity": null, "raman_active": true, "kinetic_energy": "H 100%", "motion": "bends RuH₆ groups"}, {"frequency_cm-1": 830, "symmetry": "T2u", "relative_intensity": null, "raman_active": false, "kinetic_energy": "H 100%", "motion": "bends RuH₆ groups"}, {"frequency_cm-1": 872, "symmetry": "T1u", "relative_intensity": 1, "raman_active": false, "kinetic_energy": "H 98%", "motion": "bends RuH₆ groups"}, {"frequency_cm-1": 1498, "symmetry": "T1u", "relative_intensity": 100, "raman_active": false, "kinetic_energy": "H 98%", "motion": "stretches Ru–H antisymmetrically"}, {"frequency_cm-1": 1750, "symmetry": "Eg", "relative_intensity": null, "raman_active": true, "kinetic_energy": "H 100%", "motion": "stretches Ru–H antisymmetrically"}, {"frequency_cm-1": 1786, "symmetry": "A1g", "relative_intensity": null, "raman_active": true, "kinetic_energy": "H 100%", "motion": "stretches Ru–H symmetrically"}]}, "ground_state": {"method": "r²SCAN", "program": "dft", "energy_above_hull_meV_per_atom": 0, "magnetic_order": "none"}, "notes_on_the_results": {"notes": ["The Born charges, as means over directions and each element's atoms, are 2.25 for Sr, −2.19 for Ru and −0.38 for H. A line's dipole needn't follow from the mean Born charges, since their principal values run from −0.94 to −0.10 for H. A flat surface's strongest phonon polariton, at which the permittivity is −1, lies at 1548 cm⁻¹."]}, "run_times": {"this_property": ["r²SCAN DFPT Γ-point phonons, permittivity and Born charges with their ground state (9 atoms, 5×5×5 k-mesh, further k-points of its own for the field's response): 20 s on 4 vCPUs (AMD EPYC)."]}}